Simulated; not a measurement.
{"formula": "NaYAt4", "space_group": "P2/m", "property": "electric field gradients and quadrupole couplings", "method": {"name": "r²SCAN+rVV10", "program": "dft", "known_error": "In our tests on 74 crystals, 83 quadrupole couplings of various elements lay typically 10% from the measured ones, and within 25% four times in five, though small ones can be far off."}, "notes": ["The gradients are for atoms at rest. Vzz is the tensor's principal value of largest size. A coupling is the size of eQVzz/h, for the isotope's tabulated quadrupole moment Q (Stone, IAEA, INDC(NDS)-0833, 2021). A site's number counts its element's sites in the structure's order.", "Spin–orbit coupling is left out, which can move the gradients at and beside At. In our tests it moved some heavy elements' by next to nothing, and Bi's in Bi₂Se₃ by over half.", "We haven't compared a gradient at At1 and At2 with measurement, so the known error doesn't cover it.", "The remaining notes are on the crystal's structure and ground state.", "Nearly all the compounds of At from which the hull is built are copies of like elements' compounds, so a missing competing phase is likelier than usual.", "Spin–orbit coupling, left out unless a result names it, is strong in At. In our r²SCAN tests it raised four astatides' formation energies by 0.2 eV per At atom, lowered KAtF₄'s by as much, and narrowed the astatides' gaps by up to 0.9 eV.", "The gap in r²SCAN+rVV10 is typically 20 to 30% too narrow, by our tests.", "With spin–orbit coupling a gap in r²SCAN+rVV10 is usually too narrow, so it needn't be nearer the real one than the gap without."], "values": {"sites": {"Na": {"Vzz_1e21_V_per_m2": 0.25, "asymmetry": 0.47, "Vzz_axis": "towards a neighbouring At", "isotope": "23Na", "quadrupole_coupling_size_MHz": 0.641, "highest_NQR_line_MHz": 0.332}, "Y": {"Vzz_1e21_V_per_m2": -4.06, "asymmetry": 0.06}, "At1": {"Vzz_1e21_V_per_m2": -36.9, "asymmetry": 0.07}, "At2": {"Vzz_1e21_V_per_m2": 27.3, "asymmetry": 0.36}}}, "structure": {"cell": {"a": 7.13, "b": 4.475, "c": 7.857, "beta": 89.79}, "sites": [["Na", "1a", 0, 0, 0], ["Y", "1f", 0, 0.5, 0.5], ["At", "2m", 0.2601, 0, 0.6582], ["At", "2n", 0.258, 0.5, 0.1827]], "relaxed_in": "r²SCAN+rVV10", "starting_structure": "a guess, made by putting other elements into another crystal's structure, with its cell estimated from like compounds, by learned potentials and a fit to DFT's volumes"}, "ground_state": {"method": "r²SCAN+rVV10", "program": "dft", "energy_above_hull_meV_per_atom": 12, "magnetic_order": "none"}, "run_times": {"this_property": ["r²SCAN+rVV10 single point with electric field gradients (6 atoms, 168 k-points): 40 s on 4 vCPUs (Intel Xeon)."]}}